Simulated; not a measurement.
{"property": "capture of carriers at a defect's level", "host": "monoclinic HfO₂", "formula": "HfO2", "space_group": "P2_1/c", "defect": "an interstitial Co", "symbol": "Co_i", "level": "(-2/-3)", "series": ["Capture at the levels of Co_i in monoclinic HfO₂", "Capture at the (-2/-3) level of Co_i in monoclinic HfO₂, alone and with a neighbouring defect", "Capture at the (-2/-3) level of interstitials in monoclinic HfO₂", "Capture at the (-2/-3) level of interstitial Co, in several hosts"], "method": "Every value is calculated by DFT, and not measured, in our plane-wave PAW DFT code. Each is under its method's name: the screened hybrid HSE06; DD-r²SCAN, which is r²SCAN with a share of 1/ε∞ = 0.22 of unscreened exact exchange; the middle-range hybrid HISS; or plain r²SCAN, whose gap is too narrow. The cell has 144 sites, on r²SCAN's lattice, with one mean-value k-point and smooth cutoffs centred on 510 eV (HSE06 and HISS) and 540 eV (DD-r²SCAN and r²SCAN). Each charge's start came from a search of many sites, shapes and spins in r²SCAN and HSE06. HSE06 relaxed those starts. To find two states that a downhill path joins, one charge's structure is then given the other charge and relaxed. Each method relaxed both states at those spins, and followed each along the line through the minima, with closed shells kept unpolarised. Lower electronic states were searched for at both minima's structures, and not at the other points. The points take a looser SCF tolerance than the default, which moved a test's energy by under 0.2 meV. Where the carrier leaves its orbital on the defect, the difference of the two curves is extended as a straight line. Levels have Kumagai and Oba's correction (Phys. Rev. B 89, 195205), and count from that method's own band edges. The ions beyond the cell are added, as a second vibration that a point charge displaces, to the relaxation energies, Huang–Rhys factors, light, barriers and cross-sections. Cross-sections follow Alkauskas, Yan and Van de Walle (Phys. Rev. B 90, 075202), on each method's anharmonic curves. All take HSE06's electron–phonon coupling with the bands within 26 meV of the edge, uncorrected for the cell's charge, and a point charge's Sommerfeld factor at HSE06's harmonic mean mass. That analysis is by our own code. There is no spin–orbit coupling, dispersion term, vibrational entropy or narrowing of the gap by vibrations.", "lab_check": {"result": "This kind missed most of the marks that were set before it was compared with measurements. Only its levels passed. The figures are HSE06's, mostly for Si, Ge and GaN, and no gate oxide or silicon nitride was checked.", "levels": "Passed in HSE06 and DD-r²SCAN, and missed in the other two. 55 of 57 were found, and missed by 0.13 eV on average (10% of the gap), and by up to 0.67. DD-r²SCAN's missed by 0.13, HISS's by 0.18 and r²SCAN's by 0.28. Differences within a host missed by 0.14 eV, which is 90% of their mean size, though those over 0.2 eV had the right sign in 93% of pairs. The only three in oxides (Ga₂O₃ and ZnO) were all about 0.4 eV too shallow (34 to 71% of their depth). HSE06's gaps of GaN and AlN are 8% too narrow, and the other hybrids' 5 to 16% too wide. Oxides' gaps may be further off.", "relaxation_energies": "Missed. 20 were too large by 0.17 eV on average (53% of the measured mean), as an offset and not a factor, and the other hybrids' were larger still. In GaN about 0.07 eV of that comes from how the measured ones are defined. Changes within a host were good to 28%, and those over 0.1 eV had the right sign in 96% of pairs. Ten phonon energies were 37% too low, largely as they leave out the ions beyond the cell.", "light": "Missed. All 16 energies were too low, by 0.45 eV on average (17%; DD-r²SCAN's missed by 12% and HISS's by 11%) and by up to 1.3 in ZnO, though changes over 0.2 eV within a host all had the right sign. Ten widths in GaN were within 11% on average, but their order was unreliable.", "cross_sections": "Missed badly. 30 of 44 got a value. The 16 that release under three times their relaxation energy were off by a median factor of 10, and by up to 10⁵. The other 14 were off by a median factor of about 6,000, and by up to 10¹⁰ or more, nearly all too low, as were all 7 at attractive centres.", "barriers": "Missed. The cross-sections' own had a value for only 11, which missed by 0.02 eV on average, or as much as their size. Of the 16 classical barriers on the curves, 8 were under 0.1 eV, and the rest were 0.12 to 2.3 eV. So a high barrier or a small cross-section here doesn't show that the real capture is slow."}, "known_error": "A random sample, of 69 levels of 25 defects, was repeated in HSE06 in a cell about twice as large, at one k-point. In gaps over 2 eV the levels moved by 0.3% of the gap on average, the relaxation energies by 1.5% of their mean and the barriers by 5% of theirs. In narrower gaps those were 1.3%, 7% and 27%, the last mostly in a few cases. Cross-sections typically moved under twofold, but at worst by over 10⁵ (in Ge). By the later, fuller set of those repeats, about one in nine distances between the minima, and one in seven Huang–Rhys factors, moved by 10% or more. Searching 26 crossings in all coordinates changed their barriers by about 20% of their mean, and lowered 5 by over 0.1 eV. In a small cell, VASP's HSE06 repeated 172 sums of the two relaxation energies to 0.3% of their mean in the wider gaps, and to 0.5% in the narrower. In one more it ended in another electronic state, and was 55% higher. A barrier that rests on an extended curve is rough. Searching 47 defects again, with three times the random moves, found a state that was over 0.1 eV lower at 5 of their 154 stable charges (3%), all in oxides.", "definitions": "Q is the mass-weighted distance along the straight line from the higher charge's minimum (x = 0) to the lower's (x = 1). A charge's relaxation energy is its energy at the other's structure above its own minimum. Its phonon energy is from the cell's curvature along Q about that minimum, and its Huang–Rhys factor counts the phonons in its relaxation. A barrier on the curves is the least classical energy at which the two states meet, with the carrier at its band's edge. Tunnelling or a crossing off the line can make a real activation energy far lower, and a repulsive centre's field adds to it. Marcus's is (released − λ)²/4λ, for the mean relaxation energy λ, where the two are within twofold. A capture is inverted if it releases more than the final charge's relaxation energy. Light's energies are vertical ones, between the level and that band's edge. They're given where they lie in the gap and both charges keep the carrier on the defect, and don't show that it glows. A width is at half height, for a Gaussian. It takes one vibration along the line for all those in the cell, and so is narrower than they would give wherever soft and stiff ones both take part. A cross-section is for direct capture by many phonons alone, into one final structure, and is the coefficient over √(3kT/m), with the density-of-states mass. It leaves out capture through excited or hydrogen-like states, other vibrations, Auger capture and light, so a real one can be far larger. The carrier is taken to be in its band, though many oxides trap holes by themselves. A host's atom between the sites, with an empty site beside it, has sometimes just swung aside by about 1 Å, with its bonds whole. A small v is a vacancy.", "notes_with_values_in_HSE06_unless_they_name_another_method": ["In this host HSE06 traps a hole with no defect, about 0.11 eV from its band's edge. So a defect binds one only by as much as its level is deeper than that.", "Some of these results are doubtful; see the notes after them."], "band_gap_eV": {"HSE06": 5.72, "DD-r²SCAN": 6.58, "HISS": 6.58, "r²SCAN": 4.59}, "level_above_valence_band_eV": {"HSE06": 5.44, "DD-r²SCAN": 5.99, "HISS": 6.27, "r²SCAN": 4.23}, "distance_between_the_minima_u½Å": {"HSE06": 2.95, "DD-r²SCAN": 2.9, "HISS": 2.91, "r²SCAN": 2.93}, "longest_move_of_an_atom_Å": {"HSE06": 0.16, "DD-r²SCAN": 0.15, "HISS": 0.15, "r²SCAN": 0.16}, "part_of_each_relaxation_energy_from_ions_beyond_the_cell_eV": 0.28, "states": [{"charge": -2, "net_spin_μB": 1, "structure_in_HSE06": "One O lies between the sites, with 4 Hf at 2.08 to 2.56 Å and 3 O at 2.36 to 2.56 Å. One Co lies between the sites, with 3 O at 1.94 to 2.13 Å and 6 Hf at 2.49 to 2.82 Å. A 3-fold site of O is empty, 1.06 Å from the O and 1.79 Å from the Co. Those two atoms are 2.85 Å apart.", "relaxation_energy_eV": {"HSE06": 0.86, "DD-r²SCAN": 0.86, "HISS": 0.89, "r²SCAN": 0.84}, "phonon_energy_meV": {"HSE06": 23, "DD-r²SCAN": 24, "HISS": 24, "r²SCAN": 23}, "Huang_Rhys_factor": {"HSE06": 28.0, "DD-r²SCAN": 28.0, "HISS": 28.0, "r²SCAN": 28.0}}, {"charge": -3, "net_spin_μB": 0, "structure_in_HSE06": "One O lies between the sites, with 4 Hf at 2.08 to 2.46 Å and 3 O at 2.34 to 2.54 Å. One Co lies between the sites, with 3 O at 1.99 to 2.07 Å and 6 Hf at 2.42 to 2.69 Å. A 3-fold site of O is empty, 1.12 Å from the O and 1.70 Å from the Co. Those two atoms are 2.82 Å apart.", "relaxation_energy_eV": {"HSE06": 0.85, "DD-r²SCAN": 0.86, "HISS": 0.88, "r²SCAN": 0.82}, "phonon_energy_meV": {"HSE06": 24, "DD-r²SCAN": 25, "HISS": 25, "r²SCAN": 24}, "Huang_Rhys_factor": {"HSE06": 27.0, "DD-r²SCAN": 27.0, "HISS": 27.0, "r²SCAN": 26.0}}], "electron_capture": {"reaction": "Co_i(-2) + e⁻ → Co_i(-3)", "centre": "repulsive", "energy_released_eV": {"HSE06": 0.28, "DD-r²SCAN": 0.59, "HISS": 0.31, "r²SCAN": 0.36}, "barrier_on_the_curves_eV": {"DD-r²SCAN": 0.02, "r²SCAN": 0.07}, "Marcus's_barrier_eV": {"HSE06": 0.1, "DD-r²SCAN": 0.02, "HISS": 0.09, "r²SCAN": 0.07}, "absorbed_light_that_frees_the_carrier_eV": {"HSE06": 1.14, "DD-r²SCAN": 1.45, "HISS": 1.2, "r²SCAN": 1.19}, "doubts_on_the_cross_section": "The coupling along the line is very weak, as it is where symmetry forbids it, so other vibrations, or a band just past the edge, may carry the capture.", "direct_multiphonon_cross_section_at_300_K_cm²": {"HSE06": 4.4e-22, "DD-r²SCAN": 9e-21, "HISS": 4.9e-22, "r²SCAN": 1.5e-21}, "its_range_among_the_hybrids_in_decades": 1.3, "in_HSE06": {"coupling_eV_per_u½Å": 0.0024, "coupling_taken_at": "Co_i(-3)", "Sommerfeld_factor_at_300_K": 0.00016, "coefficient_at_300_K_cm³_per_s": 4.1e-15, "cross_section_cm²": {"150 K": 7.1e-24, "450 K": 3e-21}, "its_activation_energy_near_300_K_eV": 0.14}}, "hole_capture": {"reaction": "Co_i(-3) + h⁺ → Co_i(-2)", "centre": "attractive", "energy_released_eV": {"HSE06": 5.44, "DD-r²SCAN": 5.99, "HISS": 6.27, "r²SCAN": 4.23}, "barrier_rests_on_an_extended_curve_in": "HSE06, DD-r²SCAN, HISS and r²SCAN", "barrier_on_the_curves_eV": {"HSE06": "over 2.5", "DD-r²SCAN": "over 2.5", "HISS": "over 2.5", "r²SCAN": "over 2.5"}, "Marcus's_barrier_eV": {"HSE06": "over 2.5", "DD-r²SCAN": "over 2.5", "HISS": "over 2.5", "r²SCAN": "over 2.5"}, "emitted_light_eV": {"HSE06": 4.58, "DD-r²SCAN": 5.13, "HISS": 5.37, "r²SCAN": 3.39}, "its_width_at_0_K_eV": {"HSE06": 0.45, "DD-r²SCAN": 0.45, "HISS": 0.46, "r²SCAN": 0.45}, "doubts_on_the_cross_section": "In HSE06 the capture releases over three times its relaxation energy, where one vibration gives far too little, and other routes usually take over. An attractive centre often captures much faster through its hydrogen-like states.", "direct_multiphonon_cross_section_at_300_K_cm²": {"HSE06": "under 1e-24", "DD-r²SCAN": "under 1e-24", "HISS": "under 1e-24", "r²SCAN": "under 1e-24"}, "in_HSE06": {"coupling_eV_per_u½Å": 0.0061, "coupling_taken_at": "Co_i(-3)", "Sommerfeld_factor_at_300_K": 45.0}}, "agreement_between_methods": {"the_level_lies": {"in the gap's upper half": "HSE06, DD-r²SCAN, HISS and r²SCAN"}, "the_lower_barrier_on_the_curves_is": {"the electron's": "HSE06, DD-r²SCAN, HISS and r²SCAN"}, "the_electron's_capture_is": {"not inverted": "HSE06, DD-r²SCAN, HISS and r²SCAN"}, "the_hole's_capture_is": {"inverted": "HSE06, DD-r²SCAN, HISS and r²SCAN"}, "range_of_λ_among_the_hybrids_as_percent_of_its_mean": 4}, "atoms_in_HSE06": {"orbital_that_takes_the_carrier": "By Löwdin's projections at x = 0.5 and one k-point, which can make like atoms differ, it has 53% on Co1 (mostly d), 17% on Hf2 (mostly d) and 7% on Hf6 (mostly d), and 2% on the half of the atoms that is furthest from the defect.", "bonds_and_near_distances_that_change_most_Å_from_-2_to_-3": ["Hf3–Co1 2.820 → 2.643", "Hf2–O10 2.264 → 2.395", "Hf2–Co1 2.517 → 2.417", "O1–Hf5 2.559 → 2.463", "Hf7–Co1 2.713 → 2.618", "Hf1–Co1 2.782 → 2.688"], "columns": "atom | place at x = 0, in Å from the defect's middle | move to x = 1, in Å | moments at x = 0 and 1, in μB | Bader charges likewise", "nearest_atoms": ["Co1 | -0.63 1.18 0.77 | -0.06 -0.06 -0.14 | 1.27 0.82 | -0.35 -0.64", "O1 | 0.56 -0.97 -0.66 | 0.01 -0.05 -0.04 | -0.01 -0.02 | -1.37 -1.37", "Hf1 | -0.98 -1.57 0.60 | 0.01 0.03 0.00 | -0.03 -0.06 | 2.53 2.50", "O2 | 0.73 2.56 0.75 | -0.03 0.00 0.03 | 0.01 -0.01 | -1.34 -1.35", "Hf2 | 1.75 0.73 0.09 | -0.11 -0.03 0.03 | -0.10 -0.25 | 2.50 2.38", "Hf3 | -0.61 0.39 -1.93 | 0.01 0.01 0.02 | -0.05 -0.11 | 2.64 2.55", "O3 | -2.21 1.96 1.81 | 0.03 0.00 -0.02 | 0.01 0.01 | -1.40 -1.40", "O4 | -1.74 2.07 -0.81 | -0.02 0.03 -0.02 | 0.02 0.01 | -1.40 -1.39", "O5 | 0.57 -0.88 -3.02 | -0.01 0.01 -0.02 | 0.00 0.00 | -1.33 -1.33", "Hf4 | -1.11 3.61 0.58 | 0.00 -0.01 0.00 | -0.03 -0.02 | 2.65 2.65", "O6 | 3.02 -0.67 -1.07 | 0.00 -0.01 0.01 | 0.00 0.00 | -1.39 -1.39", "O7 | -2.25 -0.69 -1.07 | -0.04 -0.02 -0.04 | -0.01 -0.01 | -1.42 -1.42", "Hf5 | 2.09 -2.07 -2.39 | -0.03 0.02 0.02 | 0.00 0.00 | 2.77 2.77", "O8 | 0.59 -2.93 1.00 | 0.01 0.01 0.00 | 0.00 0.00 | -1.35 -1.35", "Hf6 | -1.54 0.38 3.15 | 0.09 0.03 -0.04 | -0.01 -0.08 | 2.63 2.60", "Hf7 | -3.25 0.83 0.18 | 0.01 -0.01 -0.02 | -0.04 -0.08 | 2.67 2.62", "O9 | 0.19 1.51 3.41 | -0.01 0.07 0.12 | 0.02 -0.02 | -1.38 -1.38", "O10 | 3.38 2.00 -0.85 | 0.02 0.01 0.00 | 0.00 -0.01 | -1.41 -1.41"]}, "curves_in_HSE06": {"columns": "x | Q in u½Å | the cell's energy in eV above its own minimum, of Co_i(-2) | of Co_i(-3). Brackets mark a point that the curve leaves out, as one charge's electrons are changing their state there or before it, and a dash one that wasn't obtained.", "points": ["-2.19 | -6.47 | 2.604 | –", "-1.60 | -4.73 | 1.398 | –", "-1.04 | -3.08 | 0.596 | –", "-0.50 | -1.47 | 0.137 | (0.876)", "0.00 | 0.00 | 0.000 | 0.567", "0.25 | 0.74 | 0.035 | 0.325", "0.50 | 1.48 | 0.143 | 0.146", "0.75 | 2.22 | 0.323 | 0.037", "1.00 | 2.95 | 0.577 | 0.000", "1.49 | 4.39 | 1.287 | 0.146", "1.98 | 5.86 | (2.276) | 0.609", "2.48 | 7.32 | – | 1.409", "2.99 | 8.83 | – | 2.618"]}, "host_crystal": {"primitive_cell_Å": ["5.1136 0.0000 -0.0068", "0.0000 5.1816 0.0000", "-0.8647 0.0000 5.2237"], "supercell_matrix": [[-1, 2, -1], [1, 2, 1], [2, -1, -1]], "nearest_image_Å": 12.4, "means_over_directions_in_r²SCAN": {"optical_permittivity": 4.55, "static_permittivity": 17.6, "mean_longitudinal_optical_phonon_meV": 83}, "masses_of_one_band_and_valley_in_HSE06": {"electron": {"density_of_states": 1.6, "harmonic_mean": 1.3}, "hole": {"density_of_states": 3.1, "harmonic_mean": 2.7}}}, "notes_on_the_results": {"notes_with_values_in_HSE06_unless_they_name_another_method": ["Co_i(-2) is never the lowest charge (a negative U), by at least 0.09 eV: -1 and -3 are equal at 5.53 eV from the valence band's edge.", "Co_i(-3) has opposed moments, and may be a broken-symmetry stand-in for its true spin state."]}, "run_times": ["HSE06 relaxation and search for lower electronic states in our DFT code, 3 runs (145 atoms): 41 to 77 s each on one H200.", "HSE06 in our DFT code: both charges' relaxations, the points of both curves, and the searches for lower electronic states (145 atoms): 377 s on one H200.", "HSE06 relaxation of the perfect supercell, and band edges in the primitive cell, in our DFT code (144 atoms): 19 s on one H200.", "HSE06 electron–phonon couplings with the band edges in our DFT code (145 atoms): 138 s on one H200.", "DD-r²SCAN in our DFT code: both charges' relaxations, the points of both curves, and the searches for lower electronic states (145 atoms): 446 s on one H200.", "DD-r²SCAN relaxation of the perfect supercell, and band edges in the primitive cell, in our DFT code (144 atoms): 17 s on one H200.", "HISS in our DFT code: both charges' relaxations, the points of both curves, and the searches for lower electronic states (145 atoms): 423 s on one H200.", "HISS relaxation of the perfect supercell, and band edges in the primitive cell, in our DFT code (144 atoms): 49 s on one H200.", "r²SCAN in our DFT code: both charges' relaxations, the points of both curves, and the searches for lower electronic states (145 atoms): 1,639 s on 32 vCPUs (Intel Xeon).", "r²SCAN relaxation of the perfect supercell, and band edges in the primitive cell, in our DFT code (144 atoms): 20 s on 32 vCPUs (AMD EPYC)."]}